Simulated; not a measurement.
{"formula": "MgAuZn2", "space_group": "Pmmn", "property": "orbital make-up of the electronic states", "method": {"name": "r²SCAN, with Löwdin's projections of the states", "program": "our DFT code", "known_error": "In our tests on 61 crystals, our DFT code and VASP agreed within 0.05 eV on a centre and 1 point on a share nine times in ten, but another choice of orbitals often changes a share by 10 to 60% of itself, and typically moves a centre by 0.1 eV, or by 0.3 for an early metal's d and 0.7 for a metal's p."}, "notes": ["Our DFT code projects the states on free atoms' orbitals, made orthogonal by Löwdin's method, and our own script averages over energy, so counts and shares are approximate.", "A shell's centre is the mean energy of the middle 80% of its filled states, over all its element's atoms, and its marks are the means around their 10% and 90% points. Its count includes its share of the bonds, so a formally empty shell has one too.", "In our tests against measurement (in arXiv:1505.05245 and arXiv:2007.11150), r²SCAN put the d states of Zn and Cd 1.6 to 3.2 eV too high.", "Energies are from the Fermi level, and states are counted down to −12 eV, or −17 for Zn 3d. A shell may have gaps between its marks, so its centre is a mean and needn't be a level. Weight in a distant band can pull a mark far out, and the centre too.", "Densities of states are of both spins, and are converged to about 5%, except beside narrow peaks and in dips. Those at the Fermi level are averaged over about 0.1 eV, so beside a steep edge they take in its tail.", "These states are calculated without spin–orbit coupling, which would split Au 5d."], "caution": "Some of these results are doubtful; see the notes after them.", "values": {"filled_shells": {"Au 5d": {"electrons_per_atom": 9.8, "centre_eV": -5.44, "lower_mark_eV": -6.9, "upper_mark_eV": -4.4}, "Zn 3d": {"electrons_per_atom": 10.0, "centre_eV": -7.93, "lower_mark_eV": -8.3, "upper_mark_eV": -7.3}}, "states_at_the_fermi_level_per_eV_per_atom": 0.2, "mean_states_per_eV_per_atom_in_ranges_from_the_fermi_level": {"−1.5 to 0 eV": 0.27, "−0.3 to 0 eV": 0.2, "0 to 0.3 eV": 0.21, "0 to 1.5 eV": 0.21}, "shares_at_the_fermi_level_percent": {"Au 5d": 5, "Zn 3d": 1, "the rest": 94}, "states_at_the_fermi_level_per_eV_per_atom_of_its_element": {"Au 5d": 0.041, "Zn 3d": 0.004}}, "structure": {"origin_choice": 2, "cell": {"a": 4.556, "b": 5.691, "c": 4.866}, "sites": [["Mg", "2a", 0.25, 0.25, 0.1449], ["Au", "2b", 0.25, 0.75, 0.1759], ["Zn", "4e", 0.25, 0.5062, 0.6579]], "relaxed_in": "r²SCAN", "starting_structure": "a calculated one from the Alexandria database"}, "ground_state": {"method": "r²SCAN", "program": "our DFT code", "energy_above_hull_meV_per_atom": 25, "magnetic_order": "none"}, "notes_on_the_results": {"notes": ["Within 1.5 eV of the Fermi level the density of states, per eV and atom and averaged over about 0.1 eV, is highest (0.31) at −0.90 eV. Within 1.5 eV of the Fermi level it is lowest (0.17) at +1.05 eV.", "The rest of the states lies in shells that aren't named, such as most elements' outer s, or in no orbital, as between the atoms. At the Fermi level it is so large that the named shells are a poor description. Most metals' empty p shells aren't projected on, so their neighbours' counts and shares take in part of that weight."]}, "run_times": {"this_property": ["Our DFT code, r²SCAN single point with density of states (8 atoms, 336 k-points, 2,520-point k-mesh for the density of states): 19 s on 16 vCPUs (AMD EPYC)."]}}